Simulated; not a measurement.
{"formula": "Sr2Zn4In3Ga", "space_group": "P-4m2", "property": "plasma frequency and Fermi velocity", "method": {"name": "r²SCAN", "program": "The DFT code and BoltzTraP2 26.3.1", "known_error": "In our tests on 28 metals, its plasma frequencies missed the measured ones by 13% in the median and were mostly too high, most of all in the magnets Fe and FeSn, at 1.7 and 2.6 times the measured."}, "notes": ["BoltzTraP2 interpolated the bands from 1440 irreducible k-points. The sums over the Fermi surface are at 300 K, without spin–orbit coupling. The plasma frequency is Drude's, unscreened. All electrons are taken to have one mean free path λ, which isn't calculated. Correlations that make electrons heavier are left out."], "structure": {"cell": {"a": 4.508, "c": 11.353}, "sites": [["Sr", "2g", 0, 0.5, 0.2527], ["Zn", "1a", 0, 0, 0], ["Zn", "1b", 0.5, 0.5, 0], ["Zn", "2g", 0, 0.5, 0.6313], ["In", "1c", 0.5, 0.5, 0.5], ["In", "2g", 0, 0.5, 0.8662], ["Ga", "1d", 0, 0, 0.5]], "relaxed_in": "r²SCAN", "starting_structure": "a calculated one from the Alexandria database"}, "values": {"plasma_frequency_eV": 5.77, "rms_fermi_velocity_1e5_m_per_s": 9.04, "resistivity_times_mean_free_path_1e-16_ohm_m2": 13.8, "lowest_plasma_frequency_eV": 5.39, "highest_plasma_frequency_eV": 5.95, "resistivity_times_mean_free_path_along_best_axis_1e-16_ohm_m2": 12.7, "resistivity_times_mean_free_path_along_worst_axis_1e-16_ohm_m2": 16.8}, "ground_state": {"method": "r²SCAN", "program": "dft", "energy_above_hull_meV_per_atom": 67, "magnetic_order": "none"}, "notes_on_the_results": {"notes": ["The plasma frequency is 5.95 eV in the ab plane and 5.39 along c, with a root mean square of 5.77. On their own k-mesh, these sums have 0.36 states per eV and atom at the Fermi level.", "The resistivity times λ is 12.7 × 10⁻¹⁶ Ω m² in the ab plane and 16.8 along c, with a harmonic mean of 13.8."]}, "run_times": {"this_property": ["r²SCAN single point with band energies (10 atoms, 196 k-points, bands at 42 k-points): 27 s on 4 vCPUs (AMD EPYC).", "r²SCAN single point with band energies, 8 runs (10 atoms, 196 k-points): from 14 s (bands at 105 k-points) to 62 s (bands at 1,440 k-points) on 16 vCPUs (AMD EPYC), summing to 4.1 min.", "BoltzTraP2, band interpolation and Boltzmann transport, 5 runs (10 atoms, 6 bands): from 8 s (42 irreducible k-points) to 19 s (1,440 irreducible k-points) on 4 vCPUs (Intel Xeon), summing to 57 s.", "Together these used 71 vCPU-minutes."]}}